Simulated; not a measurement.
{"series": "GaN with n Mg on cation sites and n Zr on cation sites, in a cell of 48 formula units, stress-free", "what_changes": "the number n", "about": "These values are gathered from the members' own records, and the series may have further members that aren't given here. A pair of members is compared in the methods that have both. The methods disagree on it if two put it in opposite orders, each by more than any stated margin, and it's otherwise too close to tell if one is within that margin. Signs are counted likewise. A percentage is null where the mean size is within the margin. Agreement between methods doesn't show that they're right.", "quantities": [{"quantity": "the rock salt phase's energy over the wurtzite phase's, in meV per formula unit", "methods_and_checks": ["DFT, from structures that the learned potential PET-MAD proposed. Each semilocal functional has its own relaxations, and any other method is a single point on those of r²SCAN+rVV10. Rock salt's cations are always quasi-random. The nearest checks against measurements follow, for r²SCAN+rVV10. The dopant's share past which rock salt is lower than wurtzite, against where it first appears in films: 33% off on 4 values (mark 25%). This missed our marks. It's 49% against 35 to 40% in AlScN, 37% against 58% in ZnMgO, and 19% against 30% in AlCrN."], "members": [{"member": "n = 0 (Ga48N48)", "r²SCAN+rVV10": 891.3, "r²SCAN": 947.1, "PBEsol": 860.5, "LDA": 880.6, "HSE06": 955.1, "RPA@r²SCAN": 882.7}, {"member": "n = 2 (Ga44Mg2Zr2N48)", "r²SCAN+rVV10": 758.1, "r²SCAN": 813.2, "PBEsol": 725.7, "LDA": 739.5, "HSE06": 819.8}, {"member": "n = 4 (Ga40Mg4Zr4N48)", "r²SCAN+rVV10": 625.1, "r²SCAN": 679.6, "PBEsol": 593.0, "LDA": 601.2, "HSE06": 683.5}, {"member": "n = 6 (Ga36Mg6Zr6N48)", "r²SCAN+rVV10": 498.9, "r²SCAN": 553.0, "PBEsol": 467.9, "LDA": 469.8, "HSE06": 554.3}, {"member": "n = 8 (Ga32Mg8Zr8N48)", "r²SCAN+rVV10": 403.2, "r²SCAN": 456.8, "PBEsol": 372.9, "LDA": 370.2, "HSE06": 455.5}, {"member": "n = 12 (Ga24Mg12Zr12N48)", "r²SCAN+rVV10": 202.7, "r²SCAN": 254.4, "PBEsol": 174.9, "LDA": 164.4, "HSE06": 246.8}], "agreement": {"margin": 2.0, "all methods": {"on_each_member's_sign": {"agree": 6, "disagree": 0}, "on_each_pair's_order": {"agree": 15, "disagree": 0}}, "r²SCAN against r²SCAN+rVV10": {"on_each_member's_sign": {"agree": 6, "disagree": 0}, "on_each_pair's_order": {"agree": 15, "disagree": 0}, "mean_difference": 54.1, "mean_absolute_difference_as_percent_of_the_mean_size": 9.6, "mean_absolute_difference_in_changes_between_members_as_percent_of_their_mean_size": 0.5}, "PBEsol against r²SCAN+rVV10": {"on_each_member's_sign": {"agree": 6, "disagree": 0}, "on_each_pair's_order": {"agree": 15, "disagree": 0}, "mean_difference": -30.7, "mean_absolute_difference_as_percent_of_the_mean_size": 5.5, "mean_absolute_difference_in_changes_between_members_as_percent_of_their_mean_size": 0.6}, "LDA against r²SCAN+rVV10": {"on_each_member's_sign": {"agree": 6, "disagree": 0}, "on_each_pair's_order": {"agree": 15, "disagree": 0}, "mean_difference": -25.6, "mean_absolute_difference_as_percent_of_the_mean_size": 4.5, "mean_absolute_difference_in_changes_between_members_as_percent_of_their_mean_size": 4.0}, "HSE06 against r²SCAN+rVV10": {"on_each_member's_sign": {"agree": 6, "disagree": 0}, "on_each_pair's_order": {"agree": 15, "disagree": 0}, "mean_difference": 55.9, "mean_absolute_difference_as_percent_of_the_mean_size": 9.9, "mean_absolute_difference_in_changes_between_members_as_percent_of_their_mean_size": 2.8}}}, {"quantity": "the wurtzite phase's gap, in eV", "methods_and_checks": ["DFT, from structures that the learned potential PET-MAD proposed. Each semilocal functional has its own relaxations, and any other method is a single point on those of r²SCAN+rVV10. The gap counts a defect's level. The nearest checks against measurements follow. The HSE06 gap, against AlScN, AlBN, AlYN and ZnMgO films: 12% off on 13 values (mark 10%); the changes are 39% off; 7 of 8 go the right way. This missed our marks."], "members": [{"member": "n = 0 (Ga48N48)", "r²SCAN+rVV10": 2.37, "r²SCAN": 2.36, "PBEsol": 1.89, "LDA": 2.13, "HSE06": 3.26, "G₀W₀@r²SCAN": 3.6}, {"member": "n = 2 (Ga44Mg2Zr2N48)", "r²SCAN+rVV10": 2.39, "r²SCAN": 2.38, "PBEsol": 1.91, "LDA": 2.13, "HSE06": 3.26}, {"member": "n = 4 (Ga40Mg4Zr4N48)", "r²SCAN+rVV10": 2.29, "r²SCAN": 2.29, "PBEsol": 1.82, "LDA": 2.02, "HSE06": 3.13}, {"member": "n = 6 (Ga36Mg6Zr6N48)", "r²SCAN+rVV10": 2.06, "r²SCAN": 2.07, "PBEsol": 1.62, "LDA": 1.78, "HSE06": 2.88}, {"member": "n = 8 (Ga32Mg8Zr8N48)", "r²SCAN+rVV10": 2.15, "r²SCAN": 2.15, "PBEsol": 1.69, "LDA": 1.84, "HSE06": 2.94}, {"member": "n = 12 (Ga24Mg12Zr12N48)", "r²SCAN+rVV10": 2.21, "r²SCAN": 2.22, "PBEsol": 1.78, "LDA": 1.86, "HSE06": 2.96}], "agreement": {"margin": 0.03, "all methods": {"on_each_member's_sign": {"agree": 6, "disagree": 0}, "on_each_pair's_order": {"agree": 13, "disagree": 0, "too_close_to_tell": 2}}, "r²SCAN against r²SCAN+rVV10": {"on_each_member's_sign": {"agree": 6, "disagree": 0}, "on_each_pair's_order": {"agree": 14, "disagree": 0, "too_close_to_tell": 1}, "mean_difference": 0.0, "mean_absolute_difference_as_percent_of_the_mean_size": 0.3, "mean_absolute_difference_in_changes_between_members_as_percent_of_their_mean_size": 6.7}, "PBEsol against r²SCAN+rVV10": {"on_each_member's_sign": {"agree": 6, "disagree": 0}, "on_each_pair's_order": {"agree": 14, "disagree": 0, "too_close_to_tell": 1}, "mean_difference": -0.46, "mean_absolute_difference_as_percent_of_the_mean_size": 20.5, "mean_absolute_difference_in_changes_between_members_as_percent_of_their_mean_size": 15.9}, "LDA against r²SCAN+rVV10": {"on_each_member's_sign": {"agree": 6, "disagree": 0}, "on_each_pair's_order": {"agree": 13, "disagree": 0, "too_close_to_tell": 2}, "mean_difference": -0.285, "mean_absolute_difference_as_percent_of_the_mean_size": 12.7, "mean_absolute_difference_in_changes_between_members_as_percent_of_their_mean_size": 29.7}, "HSE06 against r²SCAN+rVV10": {"on_each_member's_sign": {"agree": 6, "disagree": 0}, "on_each_pair's_order": {"agree": 13, "disagree": 0, "too_close_to_tell": 2}, "mean_difference": 0.827, "mean_absolute_difference_as_percent_of_the_mean_size": 36.8, "mean_absolute_difference_in_changes_between_members_as_percent_of_their_mean_size": 40.2}}}, {"quantity": "the barrier to uniform reversal by the layered hexagonal structure, in meV per formula unit", "methods_and_checks": ["DFT, from structures that the learned potential PET-MAD proposed. Each semilocal functional has its own relaxations, and any other method is a single point on those of r²SCAN+rVV10. A barrier is its top over the starting state, so it leaves out the larger climb from any lower structure on the way. Barriers have no measured values. The nearest checks against measurements follow, for r²SCAN+rVV10. The steepest slope of a uniform reversal's energy against its polarisation, in stress-free cells, against alloy films' coercive fields: 4.0 times as large on 9 values (mark 50%). This missed our marks. In clamped AlScN it's 6 times. Films switch by nuclei and moving walls. That slope's relative changes, against those of coercive fields: the changes are 39% off; 12 of 14 go the right way. This met our marks."], "members": [{"member": "n = 0 (Ga48N48)", "r²SCAN+rVV10": 490.2, "r²SCAN": 495.4, "PBEsol": 468.1, "LDA": 487.0, "HSE06": 489.7, "RPA@r²SCAN": 488.3}, {"member": "n = 2 (Ga44Mg2Zr2N48)", "r²SCAN+rVV10": 414.7, "r²SCAN": 421.2, "PBEsol": 393.5, "LDA": 408.3, "HSE06": 415.7}, {"member": "n = 4 (Ga40Mg4Zr4N48)", "r²SCAN+rVV10": 339.0, "r²SCAN": 346.5, "PBEsol": 319.8, "LDA": 330.6, "HSE06": 340.9}, {"member": "n = 6 (Ga36Mg6Zr6N48)", "r²SCAN+rVV10": 274.8, "r²SCAN": 283.5, "PBEsol": 256.0, "LDA": 263.1, "HSE06": 278.0}, {"member": "n = 8 (Ga32Mg8Zr8N48)", "r²SCAN+rVV10": 229.6, "r²SCAN": 239.4, "PBEsol": 211.2, "LDA": 215.2, "HSE06": 233.6}, {"member": "n = 12 (Ga24Mg12Zr12N48)", "r²SCAN+rVV10": 119.9, "r²SCAN": 129.8, "PBEsol": 102.8, "LDA": 101.8, "HSE06": 123.5}], "agreement": {"margin": 2.0, "all methods": {"on_each_member's_sign": {"agree": 6, "disagree": 0}, "on_each_pair's_order": {"agree": 15, "disagree": 0}}, "r²SCAN against r²SCAN+rVV10": {"on_each_member's_sign": {"agree": 6, "disagree": 0}, "on_each_pair's_order": {"agree": 15, "disagree": 0}, "mean_difference": 7.93, "mean_absolute_difference_as_percent_of_the_mean_size": 2.5, "mean_absolute_difference_in_changes_between_members_as_percent_of_their_mean_size": 1.4}, "PBEsol against r²SCAN+rVV10": {"on_each_member's_sign": {"agree": 6, "disagree": 0}, "on_each_pair's_order": {"agree": 15, "disagree": 0}, "mean_difference": -19.5, "mean_absolute_difference_as_percent_of_the_mean_size": 6.3, "mean_absolute_difference_in_changes_between_members_as_percent_of_their_mean_size": 1.4}, "LDA against r²SCAN+rVV10": {"on_each_member's_sign": {"agree": 6, "disagree": 0}, "on_each_pair's_order": {"agree": 15, "disagree": 0}, "mean_difference": -10.4, "mean_absolute_difference_as_percent_of_the_mean_size": 3.3, "mean_absolute_difference_in_changes_between_members_as_percent_of_their_mean_size": 4.1}, "HSE06 against r²SCAN+rVV10": {"on_each_member's_sign": {"agree": 6, "disagree": 0}, "on_each_pair's_order": {"agree": 15, "disagree": 0}, "mean_difference": 2.2, "mean_absolute_difference_as_percent_of_the_mean_size": 0.8, "mean_absolute_difference_in_changes_between_members_as_percent_of_their_mean_size": 1.3}}}, {"quantity": "the barrier on the lowest free path found, in meV per formula unit", "methods_and_checks": ["DFT, from structures that the learned potential PET-MAD proposed. Each semilocal functional has its own relaxations, and any other method is a single point on those of r²SCAN+rVV10. A barrier is its top over the starting state, so it leaves out the larger climb from any lower structure on the way. On a free path the rows of atoms needn't reverse in step, so its barrier depends on the cell's size. The main method is r²SCAN+rVV10. The other methods have only the saddle that is highest in the main one. Barriers have no measured values. The nearest checks against measurements follow, for r²SCAN+rVV10. The steepest slope of a uniform reversal's energy against its polarisation, in stress-free cells, against alloy films' coercive fields: 4.0 times as large on 9 values (mark 50%). This missed our marks. In clamped AlScN it's 6 times. Films switch by nuclei and moving walls. That slope's relative changes, against those of coercive fields: the changes are 39% off; 12 of 14 go the right way. This met our marks."], "members": [{"member": "n = 0 (Ga48N48)", "r²SCAN+rVV10": 126.2, "r²SCAN": 120.0, "PBEsol": 118.5, "LDA": 126.6, "HSE06": 116.4}, {"member": "n = 2 (Ga44Mg2Zr2N48)", "r²SCAN+rVV10": 114.1, "r²SCAN": 107.9, "PBEsol": 107.0, "LDA": 114.4, "HSE06": 104.4}, {"member": "n = 4 (Ga40Mg4Zr4N48)", "r²SCAN+rVV10": 102.6, "r²SCAN": 97.0, "PBEsol": 96.0, "LDA": 102.6, "HSE06": 93.4}, {"member": "n = 6 (Ga36Mg6Zr6N48)", "r²SCAN+rVV10": 87.7, "r²SCAN": 83.4, "PBEsol": 82.1, "LDA": 86.8, "HSE06": 80.7}, {"member": "n = 8 (Ga32Mg8Zr8N48)", "r²SCAN+rVV10": 89.4, "r²SCAN": 85.3, "PBEsol": 84.2, "LDA": 89.1, "HSE06": 82.5}, {"member": "n = 12 (Ga24Mg12Zr12N48)", "r²SCAN+rVV10": 69.5, "r²SCAN": 68.5, "PBEsol": 64.3, "LDA": 66.3, "HSE06": 67.2}], "agreement": {"margin": 2.0, "all methods": {"on_each_member's_sign": {"agree": 6, "disagree": 0}, "on_each_pair's_order": {"agree": 14, "disagree": 0, "too_close_to_tell": 1}}, "r²SCAN against r²SCAN+rVV10": {"on_each_member's_sign": {"agree": 6, "disagree": 0}, "on_each_pair's_order": {"agree": 14, "disagree": 0, "too_close_to_tell": 1}, "mean_difference": -4.57, "mean_absolute_difference_as_percent_of_the_mean_size": 4.6, "mean_absolute_difference_in_changes_between_members_as_percent_of_their_mean_size": 8.9}, "PBEsol against r²SCAN+rVV10": {"on_each_member's_sign": {"agree": 6, "disagree": 0}, "on_each_pair's_order": {"agree": 14, "disagree": 0, "too_close_to_tell": 1}, "mean_difference": -6.23, "mean_absolute_difference_as_percent_of_the_mean_size": 6.3, "mean_absolute_difference_in_changes_between_members_as_percent_of_their_mean_size": 5.1}, "LDA against r²SCAN+rVV10": {"on_each_member's_sign": {"agree": 6, "disagree": 0}, "on_each_pair's_order": {"agree": 14, "disagree": 0, "too_close_to_tell": 1}, "mean_difference": -0.617, "mean_absolute_difference_as_percent_of_the_mean_size": 0.9, "mean_absolute_difference_in_changes_between_members_as_percent_of_their_mean_size": 5.8}, "HSE06 against r²SCAN+rVV10": {"on_each_member's_sign": {"agree": 6, "disagree": 0}, "on_each_pair's_order": {"agree": 14, "disagree": 0, "too_close_to_tell": 1}, "mean_difference": -7.48, "mean_absolute_difference_as_percent_of_the_mean_size": 7.6, "mean_absolute_difference_in_changes_between_members_as_percent_of_their_mean_size": 12.8}}}, {"quantity": "the polarisation that reverses by the layered hexagonal structure, in μC/cm²", "methods_and_checks": ["DFT, from structures that the learned potential PET-MAD proposed. Each semilocal functional has its own relaxations, and any other method is a single point on those of r²SCAN+rVV10. The nearest checks against measurements follow, for r²SCAN+rVV10. The polarisation, against the remanent one of AlScN, AlBN, AlYN, AlGdN, GaScN and ZnMgO films: 7% off on 15 values (mark 10%); the changes are 37% off; 6 of 6 go the right way. This met our marks."], "members": [{"member": "n = 0 (Ga48N48)", "r²SCAN+rVV10": 134.2, "r²SCAN": 133.5, "PBEsol": 133.7, "LDA": 136.6}, {"member": "n = 2 (Ga44Mg2Zr2N48)", "r²SCAN+rVV10": 130.8, "r²SCAN": 130.2, "PBEsol": 130.5, "LDA": 133.1}, {"member": "n = 4 (Ga40Mg4Zr4N48)", "r²SCAN+rVV10": 125.9, "r²SCAN": 125.5, "PBEsol": 125.7, "LDA": 128.0}, {"member": "n = 6 (Ga36Mg6Zr6N48)", "r²SCAN+rVV10": 121.9, "r²SCAN": 121.7, "PBEsol": 121.7, "LDA": 123.7}, {"member": "n = 8 (Ga32Mg8Zr8N48)", "r²SCAN+rVV10": 118.8, "r²SCAN": 118.7, "PBEsol": 118.8, "LDA": 120.6}, {"member": "n = 12 (Ga24Mg12Zr12N48)", "r²SCAN+rVV10": 106.0, "r²SCAN": 106.8, "PBEsol": 105.8, "LDA": 106.2}], "agreement": {"margin": 0.3, "all methods": {"on_each_member's_sign": {"agree": 6, "disagree": 0}, "on_each_pair's_order": {"agree": 15, "disagree": 0}}, "r²SCAN against r²SCAN+rVV10": {"on_each_member's_sign": {"agree": 6, "disagree": 0}, "on_each_pair's_order": {"agree": 15, "disagree": 0}, "mean_difference": -0.2, "mean_absolute_difference_as_percent_of_the_mean_size": 0.4, "mean_absolute_difference_in_changes_between_members_as_percent_of_their_mean_size": 5.1}, "PBEsol against r²SCAN+rVV10": {"on_each_member's_sign": {"agree": 6, "disagree": 0}, "on_each_pair's_order": {"agree": 15, "disagree": 0}, "mean_difference": -0.233, "mean_absolute_difference_as_percent_of_the_mean_size": 0.2, "mean_absolute_difference_in_changes_between_members_as_percent_of_their_mean_size": 1.5}, "LDA against r²SCAN+rVV10": {"on_each_member's_sign": {"agree": 6, "disagree": 0}, "on_each_pair's_order": {"agree": 15, "disagree": 0}, "mean_difference": 1.77, "mean_absolute_difference_as_percent_of_the_mean_size": 1.4, "mean_absolute_difference_in_changes_between_members_as_percent_of_their_mean_size": 7.1}}}]}